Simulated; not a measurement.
{"formula": "BiI3", "space_group": "P-31m", "property": "point defect", "of": {"defect": "Se on I's site"}, "method": {"name": "HSE06 supercell at one k-point, with the atoms held where r²SCAN+rVV10 left them after a search in PBEsol, and corrected for its size", "program": "VASP 6.6.1, with our DFT code for the band gap and the permittivities, and pydefect 0.10.1 for the correction", "known_error": "Only two deep acceptors' levels were checked, which were 0.06 and 0.13 eV deeper than measured; it binds localised holes less deeply than our study in r²SCAN, by up to 2 eV in the widest gaps."}, "notes": ["Charges from +3 to −1 were calculated, in a supercell of 48 atoms whose images lie 13.0 Å apart. There, at one mean-value k-point, away from Γ, VASP relaxed 15 defect structures with PBEsol, and then, with r²SCAN+rVV10, the best at each charge that the defect held. A relaxation stops, often at its first step in the second functional, once it is predicted to gain under 4 meV more in the first or 8 meV in the second, and that gain is counted. One that runs out of steps may have up to 50 meV left. The size correction (after Kumagai and Oba) uses a static permittivity of 6.0 to 17.3 by axis.", "Only the nearest neighbours are listed, so longer bonds may be left out.", "In such a compound of Bi, HSE06's gap may be too wide as well as too narrow, and the levels' depths err with it.", "The remaining notes are on the crystal's structure and ground state.", "Without spin–orbit coupling, the gap in r²SCAN+rVV10 of a compound of Pb, Bi or Po can be far wider than the real one, as it is in PbTe and Bi₂Te₃.", "With spin–orbit coupling a gap in r²SCAN+rVV10 is usually too narrow, so it needn't be nearer the real one than the gap without."], "values": {"host_band_gap_eV": 2.88, "stable_charges": [1, -1], "transition_levels": [{"charges": "+1/-1", "above_valence_band_eV": 0.91, "below_conduction_band_eV": 1.97}]}, "structure": {"cell": {"a": 7.532, "c": 7.001}, "sites": [["Bi", "2c", "1/3", "2/3", 0], ["I", "6k", 0.3336, 0, 0.2572]], "relaxed_in": "r²SCAN+rVV10", "starting_structure": "a calculated one from the Materials Project"}, "ground_state": {"method": "r²SCAN+rVV10", "program": "our DFT code", "energy_above_hull_meV_per_atom": 0, "magnetic_order": "none"}, "notes_on_the_results": {"notes": ["VASP then ran HSE06 on four of the defect's structures and on the perfect cell, with the atoms held. Those are the states that were stable in r²SCAN or might become so, and the hybrid hasn't tested any other charge. The valence-band top is the perfect cell's highest level, moved by r²SCAN's step from its k-point to the true top, and the gap of 2.9 eV is HSE06's by our DFT code. These values leave out spin–orbit coupling, which narrows the ground state's gap by 1.29 eV.", "As the Fermi level rises through the gap, the defect's charge goes from +1 to −1. (+1/−1) lies 0.91 eV above the valence-band top and 1.97 eV below the conduction-band bottom. It takes more than one electron at once (negative U), and there the charge 0 lies 0.13 eV higher.", "Counting from the valence-band top, the study from r²SCAN+rVV10's energies, in the same gap, has (+1/0) unsettled at 0.52 eV; (0/−1) at 1.11 eV. That study's energy at a charge of 0 isn't plain r²SCAN's, whose self-interaction tends to spread a carrier. The trapped hole's energy is taken from its orbital, as calculated in the same structure without that carrier.", "At a charge of −1, it has 2 Bi at 2.71 Å, where I had 2 Bi at 3.09 Å. At a charge of +1, it has 1 I at 2.53 Å and 2 Bi at 3.09 Å, where I had 2 Bi at 3.09 Å, and lies 0.5 Å off the site, and one I atom has moved 1.2 Å towards the defect's site.", "With self-interaction taken out, the study in r²SCAN traps a hole 1.11 eV from the valence-band top, at a charge of 0. Methods can differ by half an eV or more on such a carrier, even on one structure."]}, "run_times": {"this_property": ["Our DFT code, r²SCAN single point, 2 runs (8 atoms): 8 s (36 k-points) and 12 s (150 k-points) on 4 vCPUs (AMD EPYC).", "Our DFT code, r²SCAN single point with band energies, 3 runs (8 atoms, 36 k-points): from 8 s (bands at 3 k-points) to 15 s (bands at 38 k-points) on 4 vCPUs (AMD EPYC), summing to 34 s.", "Our DFT code, HSE06 single point (8 atoms, 36 k-points): 43 s on 16 vCPUs (AMD EPYC).", "Our DFT code, r²SCAN single point with band energies (8 atoms, 4×4×4 k-mesh, bands at 4 k-points): 11 s on 4 vCPUs (AMD EPYC).", "Our DFT code, r²SCAN DFPT Γ-point phonons, permittivity and Born charges with their ground state (8 atoms, 4×4×4 k-mesh, further k-points of its own for the field's response): 37 s on 16 vCPUs (AMD EPYC).", "pydefect, finite-size charge corrections, 23 runs: 2 to 3 s each on 4 vCPUs, summing to 59 s.", "Its runs, timed or not, include those on the perfect crystal, and the semilocal search for the defect's structures."]}}